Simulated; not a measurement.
{"formula": "Na4P2S6", "space_group": "C2/m", "property": "lattice thermal conductivity", "of": {"temperature_K": 300}, "method": {"name": "the phonons' Boltzmann equation with three-phonon, four-phonon and isotope scattering, and wave-like tunnelling between branches, on forces from r²SCAN", "program": "The DFT code, phono3py 4.13 and FourPhonon 1.3, with our own scripts for the force constants", "known_error": "In our test of r²SCAN near 300 K on 44 crystals that are bonded in three dimensions, it lay typically 13% above single crystals' measured values and 50% above polycrystals', and one in ten was off by a factor of 2."}, "notes": ["The crystal is taken as perfectly ordered, and any mixing of its elements on one kind of site, as in a solid solution, would usually lower the conductivity, and greatly if their masses differ widely.", "The conductivity is a mean over directions, for the perfect lattice as it is at 0 K, whether or not that survives to this temperature.", "The force constants were fitted to the forces in 118 randomly displaced supercells, with Born charges found by perturbation theory with r²SCAN.", "The strongest bonds set the cubic forces' share, which says little of a loosely held atom.", "The carriers' medians are weighted by the heat that each mode carries, and that of the free path needn't be the product of the other two. These medians follow whichever modes still carry the heat, so more scattering can raise them.", "Branches are counted from the lowest at each wavevector.", "The phonons' mesh has 810 wavevectors, and a listed mode's share of the heat is that of all its equivalent wavevectors together. The modes nearest Γ also stand for the longer waves that the mesh misses, so their shares, and those of the lowest frequencies, depend on the mesh.", "Tunnelling between branches is in the conductivity, and is left out of the shares of the heat and of the medians.", "An element's sites are numbered in the order in which the structure lists them.", "Wavevectors q are in the reciprocal axes of the conventional cell.", "The remaining notes are on the crystal's structure and ground state.", "The gap in r²SCAN is typically 20 to 30% too narrow, by our tests."], "caution": "The crystal's structure or ground state is in some doubt; see the notes after the results.", "structure": {"cell": {"a": 6.747, "b": 11.214, "c": 7.53, "beta": 107.03}, "sites": [["Na", "4g", 0, 0.1627, 0], ["Na", "4h", 0, 0.3159, 0.5], ["P", "4i", 0.4457, 0, 0.8421], ["S", "4i", 0.2947, 0, 0.2426], ["S", "8j", 0.2232, 0.3488, 0.2314]], "relaxed_in": "r²SCAN", "starting_structure": "a calculated one from the Materials Project"}, "values": {"conductivity_W_per_m_K": 1.3, "conductivity_by_axis_W_per_m_K": {"a": 1.2, "b": 1.5, "c": 1.4}, "principal_conductivities_W_per_m_K": [1.0, 1.5, 1.5], "isotopically_pure_conductivity_W_per_m_K": 1.3, "conductivity_in_100_nm_grains_W_per_m_K": 1.1, "conductivity_by_axis_within_one_100_nm_grain_W_per_m_K": {"a": 1.0, "b": 1.3, "c": 1.2}, "frequency_below_which_heat_is_carried_in_100_nm_grains_cm-1": {"50%": 53, "90%": 164}, "percent_of_heat_by_the_lowest_three_branches_in_100_nm_grains": 71, "lattice_thermal_diffusivity_mm2_per_s": 0.83, "isochoric_heat_capacity_MJ_per_m3_K": 1.6, "heat_carriers": {"median_free_path_nm": 11, "median_speed_km_per_s": 2.3, "median_lifetime_ps": 4.5, "percent_of_heat_capacity_that_carries_half_the_heat": 1.3}, "frequency_below_which_heat_is_carried_cm-1": {"50%": 46, "90%": 147}, "percent_of_heat_by_frequency_cm-1": {"0 to 50": 54, "50 to 100": 30, "100 to 150": 6, "150 to 200": 4, "200 to 250": 1, "250 to 300": 0, "over 300": 5}, "percent_of_heat_by_branch": {"1": 30, "2": 25, "3": 21, "4": 5, "5": 2, "6": 1, "7 to 36": 16}, "modes_that_carry_the_most_heat": [{"branch": 3, "at": "q = (1/9, 0, 0)", "equivalent_wavevectors": 2, "frequency_cm-1": 23, "speed_km_per_s": 4.1, "lifetime_ps": 23, "percent_of_heat": 2.4}, {"branch": 3, "at": "q = (0, 0, 1/9)", "equivalent_wavevectors": 2, "frequency_cm-1": 23, "speed_km_per_s": 4.5, "lifetime_ps": 20, "percent_of_heat": 2.2}, {"branch": 3, "at": "q = (0, 1/5, 0)", "equivalent_wavevectors": 2, "frequency_cm-1": 30, "speed_km_per_s": 5.0, "lifetime_ps": 11, "percent_of_heat": 1.9}, {"branch": 2, "at": "q = (1/9, 0, −1/9)", "equivalent_wavevectors": 2, "frequency_cm-1": 16, "speed_km_per_s": 2.5, "lifetime_ps": 48, "percent_of_heat": 1.8}, {"branch": 3, "at": "q = (1/9, 1/5, −1/9)", "equivalent_wavevectors": 4, "frequency_cm-1": 39, "speed_km_per_s": 4.2, "lifetime_ps": 9.6, "percent_of_heat": 1.8}, {"branch": 1, "at": "q = (0, 1/5, 1/9)", "equivalent_wavevectors": 4, "frequency_cm-1": 20, "speed_km_per_s": 2.8, "lifetime_ps": 20, "percent_of_heat": 1.7}, {"branch": 3, "at": "q = (1/9, 1/5, 0)", "equivalent_wavevectors": 4, "frequency_cm-1": 39, "speed_km_per_s": 4.5, "lifetime_ps": 7.5, "percent_of_heat": 1.6}, {"branch": 1, "at": "q = (1/9, 0, −1/9)", "equivalent_wavevectors": 2, "frequency_cm-1": 16, "speed_km_per_s": 2.4, "lifetime_ps": 40, "percent_of_heat": 1.4}], "heat_capacity_weighted_anharmonic_linewidth_percent_of_frequency": 3.8, "cubic_forces_at_classical_thermal_displacements_percent_of_harmonic": 18, "four_phonon_percent_of_heat_carrying_phonons_scattering": 13, "tunnelling_percent_of_conductivity": 17}, "ground_state": {"method": "r²SCAN", "program": "dft", "energy_above_hull_meV_per_atom": 0, "magnetic_order": "none"}, "notes_on_the_results": {"notes": ["The direction of the lowest principal value lies 25° from the normal to b and c.", "The conductivity would be 16% higher without four-phonon scattering, and unchanged in the relaxation-time approximation.", "Our own correction for the longest sound waves, which phono3py's mesh samples poorly, gives 10% of the conductivity.", "The grains' walls are taken to scatter every phonon. The conductivity in grains includes 0.23 W/(m K) of tunnelling, which was calculated again with the walls' scattering added to the modes' widths. The values by axis within one grain include tunnelling.", "Tunnelling isn't calculated again for the mean values without four-phonon scattering and with one isotope of each element, but is held at 0.23 W/(m K).", "By the fitted force constants, the lowest optical mode at Γ is 60 cm⁻¹, with 72% of its kinetic energy on S (64% on S2) and 27% on Na (25% on Na1); and the lowest mode of the waves that double the cell, at q = (0, 0, 1/2), is 42 cm⁻¹, moving the atoms mostly along b, with 62% of its kinetic energy on S (48% on S2 and 13% on S1), 22% on Na (20% on Na1) and 17% on P. A mode can be low because its atoms are heavy, so these shares needn't show which atom is held most loosely.", "A separate calculation of its harmonic spectrum, by frozen waves, found no imaginary mode at its own wavevectors.", "The remaining notes are on the crystal's structure and ground state.", "Learned potentials relaxed some other structures of this formula and put them higher, and DFT didn't calculate them, so one may still be lower."]}, "run_times": {"this_property": ["Drawing of randomly displaced supercells: 1 s on 4 vCPUs (AMD EPYC).", "r²SCAN single point, 106 runs: from 5 s (60 atoms, 4 k-points) to 18 s (60 atoms, 12 k-points) on 16 vCPUs (AMD EPYC), summing to 18 min.", "r²SCAN single point, 16 runs (36 atoms): from 10 s (2×2×2 k-mesh) to 24 s (9 k-points) on 4 vCPUs (AMD EPYC), summing to 4.5 min.", "r²SCAN DFPT permittivity and Born charges with their ground state (12 atoms, 32 k-points, further k-points of its own for the field's response): 21 s on 16 vCPUs (AMD EPYC).", "phono3py and FourPhonon, phonon Boltzmann transport with three-phonon scattering and randomly sampled four-phonon processes, after a fit of force constants to given forces (12 atoms, 810 three-phonon q-points): 6.4 min on 16 vCPUs (Intel Xeon).", "Together these used 6.9 vCPU-hours."]}}